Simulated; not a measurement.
{"formula": "Ba3Ca2Ge2N6", "space_group": "C2/c", "property": "electric field gradients and quadrupole couplings", "method": {"name": "r²SCAN", "program": "dft", "known_error": "In our tests on 74 crystals, 83 quadrupole couplings of various elements lay typically 10% from the measured ones, and within 25% four times in five, though small ones can be far off."}, "notes": ["The gradients are for atoms at rest. Vzz is the tensor's principal value of largest size. A coupling is the size of eQVzz/h, for the isotope's tabulated quadrupole moment Q (Stone, IAEA, INDC(NDS)-0833, 2021). A site's number counts its element's sites in the structure's order.", "The remaining notes are on the crystal's structure and ground state.", "The gap in r²SCAN is typically 20 to 30% too narrow, by our tests."], "caution": "Some of these results are doubtful; see the notes after them.", "values": {"sites": {"Ba1": {"Vzz_1e21_V_per_m2": 8.4, "asymmetry": 0.3, "isotope": "137Ba", "quadrupole_coupling_size_MHz": 48.0, "highest_NQR_line_MHz": 24.3}, "Ba2": {"Vzz_1e21_V_per_m2": 13.1, "asymmetry": 0.75, "isotope": "137Ba", "quadrupole_coupling_size_MHz": 74.8, "highest_NQR_line_MHz": 40.8}, "Ca": {"Vzz_1e21_V_per_m2": 4.83, "asymmetry": 0.42, "isotope": "43Ca", "quadrupole_coupling_size_MHz": 4.77, "highest_NQR_line_MHz": 1.0}, "Ge": {"Vzz_1e21_V_per_m2": 7.69, "asymmetry": 0.6, "isotope": "73Ge", "quadrupole_coupling_size_MHz": 36.4, "highest_NQR_line_MHz": 5.89}, "N1": {"Vzz_1e21_V_per_m2": 3.39, "asymmetry": 0.7, "Vzz_axis": "towards a neighbouring Ge", "isotope": "14N", "quadrupole_coupling_size_MHz": 1.67, "highest_NQR_line_MHz": 1.55}, "N2": {"Vzz_1e21_V_per_m2": 2.96, "asymmetry": 0.76, "Vzz_axis": "at 14° to its shortest bond (to Ge)", "isotope": "14N", "quadrupole_coupling_size_MHz": 1.46, "highest_NQR_line_MHz": 1.37}, "N3": {"Vzz_1e21_V_per_m2": -3.27, "asymmetry": 0.94, "Vzz_axis": "at 82° to its shortest bond (to Ge)", "isotope": "14N", "quadrupole_coupling_size_MHz": 1.62, "highest_NQR_line_MHz": 1.59}}}, "structure": {"cell": {"a": 10.241, "b": 6.894, "c": 13.647, "beta": 101.2}, "sites": [["Ba", "4e", 0, 0.1021, 0.25], ["Ba", "8f", 0.0571, 0.2373, 0.992], ["Ca", "8f", 0.152, 0.4325, 0.7187], ["Ge", "8f", 0.2194, 0.3584, 0.4181], ["N", "8f", 0.0547, 0.4653, 0.3682], ["N", "8f", 0.164, 0.0957, 0.6673], ["N", "8f", 0.2088, 0.081, 0.4432]], "relaxed_in": "r²SCAN", "starting_structure": "a guess, made by putting other elements into another crystal's structure, and relaxing or resizing it with learned potentials"}, "ground_state": {"method": "r²SCAN", "program": "dft", "energy_above_hull_meV_per_atom": 0, "magnetic_order": "none"}, "notes_on_the_results": {"notes": ["By Löwdin's projections, N1's p orbital along the axis of Vzz holds 1.33 electrons, and the two across it 1.49 each on average; N2's p orbital along the axis of Vzz holds 1.34 electrons, and the two across it 1.49 each on average; N3's p orbital along the axis of Vzz holds 1.54 electrons, and the two across it 1.38 each on average. These counts move charge from anions to cations, so they compare only between sites with like neighbours, and to about 0.03 electron. In our tests an imbalance of under 0.2 electron followed the gradient poorly.", "Where the asymmetry is near 1, Vzz's sign and axis say little."]}, "run_times": {"this_property": ["r²SCAN single point with electric field gradients (26 atoms, 100 k-points): 15 s on 16 vCPUs (AMD EPYC).", "r²SCAN single point (26 atoms, 100 k-points): 24 s on 16 vCPUs (AMD EPYC).", "Together these used 10 vCPU-minutes."]}}